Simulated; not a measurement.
{"formula": "TaNb2Ru5B2", "space_group": "P4/mbm", "property": "optical response and colour of a metal", "method": {"name": "r²SCAN", "program": "dft", "known_error": "In our tests on 21 metals, its reflectance near 633 nm missed the measured one by 4 percentage points in the median, but by 19 to 28 in copper, TiN and AuAl₂, and in an earlier test by 38 in VN."}, "notes": ["The spectrum is that of independent particles, without local fields or spin–orbit coupling. The free electrons' damping isn't calculated, but taken as 0.1 eV. The transitions between bands are smeared by 0.1 eV, and their lifetimes, which would smooth peaks and dips, are left out.", "A reflectance is a flat surface's at normal incidence, and the colour is that of its mirror reflection in daylight. They and ε are means over polarisations. The film is free-standing and has that mean ε, and the sunlight is AM1.5G. The sphere is far smaller than the wavelength, and a value for a range is a mean over photon energy.", "The lowest plasmon is taken as the first energy at which ε₁ rises through zero with an ε₂ under 2, or under 5 if that zero is sharp."], "caution": "Some of these results are doubtful; see the notes after them.", "values": {"unscreened_plasma_energy_of_free_electrons_eV": 2.72, "least_unscreened_plasma_energy_over_polarisations_eV": 1.21, "polarisation_of_plasmon_and_onset": "along c", "lowest_plasmon_eV": null, "interband_onset_eV": 0.61, "reflectance_percent": {"450 nm": 57, "550 nm": 58, "633 nm": 56, "650 nm": 56}, "permittivity_at_633_nm": {"ε1": 27, "ε2": 29}, "interband_ε2": {"0.5 eV": 2.4, "0.75 eV": 4.4, "1 eV": 13, "1.25 eV": 23, "1.5 eV": 25, "2 eV": 30, "3 eV": 32, "5 eV": 17}, "colour_CIELAB": {"L*": 80, "a*": -1, "b*": 0, "C*": 1}, "sunlight_absorbed_by_an_opaque_piece_percent": 45, "daylight_through_a_10_nm_film_percent": 11, "width_of_hyperbolic_range_eV": 0.34, "absorption_of_a_small_sphere_in_water_um2_per_um3": {"400 to 700 nm": 5.8, "700 to 1350 nm": 1.8}, "mean_interband_ε2_from_800_to_2500_nm": 14}, "structure": {"cell": {"a": 9.414, "c": 2.994}, "sites": [["Ta", "2a", 0, 0, 0], ["Nb", "4g", 0.1763, 0.6763, 0], ["Ru", "2c", 0, 0.5, 0.5], ["Ru", "8j", 0.0711, 0.2185, 0.5], ["B", "4g", 0.3789, 0.8789, 0]], "relaxed_in": "r²SCAN", "starting_structure": "a calculated one from the Alexandria database"}, "ground_state": {"method": "r²SCAN", "program": "dft", "energy_above_hull_meV_per_atom": 0, "magnetic_order": "none"}, "notes_on_the_results": {"notes": ["The free electrons' plasma energy is 2.72 eV (1.2 across c and 4.4 along c). The plasmon is given for light polarised along c, where the crystal conducts best. That polarisation's ε₁ first rises through zero at 0.71 eV, but with an ε₂ of 6.9 that is too damped to count as a plasmon. That polarisation has no plasmon up to 24 eV.", "Up to 8 eV, the mean ε₂ of the transitions between bands has a local peak of 34 at 2.4 eV. For light polarised along c, the ε₂ of the transitions between bands first reaches 1 at 0.61 eV.", "Between 0.5 and 5 eV, a small sphere of it in water absorbs with its most prominent peak at 0.69 eV, where its cross-section for each volume is 3.4 μm² per μm³ and ε is −2.0 + 7.2i for the polarisation that absorbs most. By 5 eV that cross-section has risen further, to 30. The sphere's plasmon needs ε₁ near −3.5 and a small ε₂.", "From 0.3 eV, the lowest energy that is looked at, to 0.64 eV the crystal is hyperbolic: ε₁ is negative for one polarisation and positive for another, and in both larger in size than ε₂. The loss matters least at 0.41 eV, where ε is 27 + 7.0i across c and −74 + 27i along c. Its upper end is set by the negative ε₁, and just beyond it ε is −7.6 + 8.0i along c.", "Its free electrons move almost only along one direction. Such a metal often opens a gap by a Peierls distortion, which needs a larger cell or less symmetry than the relaxation allows."]}, "run_times": {"this_property": ["r²SCAN single point with independent-particle optics (20 atoms, 256 k-points, 291 bands, k·p interpolation between the k-points): 3.8 min on 4 vCPUs (AMD EPYC)."]}}